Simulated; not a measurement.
{"formula": "AuTi4S8", "space_group": "F-43m", "property": "plasma frequency and Fermi velocity", "method": {"name": "r²SCAN", "program": "The DFT code and BoltzTraP2 26.3.1", "known_error": "In our tests on 28 metals, its plasma frequencies missed the measured ones by 13% in the median and were mostly too high, most of all in the magnets Fe and FeSn, at 1.7 and 2.6 times the measured."}, "notes": ["BoltzTraP2 interpolated the bands from 35 irreducible k-points. The sums over the Fermi surface are at 300 K, without spin–orbit coupling. The plasma frequency is Drude's, unscreened. All electrons are taken to have one mean free path λ, which isn't calculated. Correlations that make electrons heavier are left out."], "structure": {"cell": {"a": 10.104}, "sites": [["Au", "4a", 0, 0, 0], ["Ti", "16e", 0.3795, 0.3795, 0.3795], ["S", "16e", 0.1363, 0.1363, 0.1363], ["S", "16e", 0.6193, 0.6193, 0.6193]], "relaxed_in": "r²SCAN", "starting_structure": "a calculated one from the Alexandria database"}, "values": {"plasma_frequency_eV": 1.81, "rms_fermi_velocity_1e5_m_per_s": 2.2, "resistivity_times_mean_free_path_1e-16_ohm_m2": 34.8}, "ground_state": {"method": "r²SCAN", "program": "dft", "energy_above_hull_meV_per_atom": 54, "magnetic_order": "none"}, "notes_on_the_results": {"notes": ["On their own k-mesh, these sums have 0.51 states per eV and atom at the Fermi level."]}, "run_times": {"this_property": ["r²SCAN single point with band energies, 2 runs (13 atoms, 6×6×6 k-mesh): 14 s (bands at 20 k-points) and 18 s (bands at 35 k-points) on 4 vCPUs (AMD EPYC).", "r²SCAN single point with band energies (13 atoms, 6×6×6 k-mesh, bands at 320 k-points): 31 s on 16 vCPUs (AMD EPYC).", "BoltzTraP2, band interpolation and Boltzmann transport, 2 runs (13 atoms, 7 bands): 2 s (35 irreducible k-points) and 3 s (20 irreducible k-points) on 4 vCPUs (AMD EPYC).", "Together these used 11 vCPU-minutes."]}}